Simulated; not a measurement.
{"formula": "IF3", "space_group": "Pnma", "property": "relaxed structure and formation energy", "method": {"name": "r²SCAN+rVV10", "program": "dft", "known_error": "On crystals of molecules or chains in our tests, it missed measured formation enthalpies by 0.07 eV per atom and volumes by 3% on average; but in 131 F-rich crystals, r²SCAN+rVV10, mostly without a U, made every volume smaller than the measured one, by 6% on average. Its competing phases and elements may have used any of our builds. Put on one zero, their energies agreed within 0.13 meV per atom in nine of ten, but about one magnetic run in fifty ended in another state."}, "notes": ["A learned potential took the relaxation's first steps, and DFT finished it. No distortion of lower symmetry was looked for, except any that an order of spins or orbitals brings, so the crystal may be unstable against one.", "The values with spin–orbit coupling rest on a further run, with no atom moved. All the others leave it out.", "The hull is built from a list of measured and predicted phases of these elements, in the same method. Most of those were relaxed by a learned potential and then loosely by DFT, which in a few left the potential's cell as it was.", "The cohesive energy is relative to free atoms, and not to free molecules.", "A label such as F1 counts that element's sites, in the structure's order.", "The formation energy is relative to solid I₂ and F₂ molecules.", "In a crystal of molecules, the gap in r²SCAN+rVV10 was typically 35 to 45% narrower than by G₀W₀ in our tests."], "values": {"formation_energy_eV_per_atom": -1.455, "energy_above_hull_meV_per_atom": 101, "cohesive_energy_eV_per_atom": 2.48, "band_gap_eV": 2.52, "gap_is_direct": false, "least_direct_gap_eV": 2.6, "density_g_per_cm3": 4.67, "volume_Å3_per_atom": 16.36, "magnetic_order": "none", "formation_energy_with_spin_orbit_eV_per_atom": -1.458, "band_gap_with_spin_orbit_eV": 2.53, "least_direct_gap_with_spin_orbit_eV": 2.61, "dimensions_of_bonding": 0, "is_polar": false, "nearest_neighbours_Å": {"I–F": 1.89}, "neighbours": {"I": "3 F (1 at 1.89 and 2 at 2.00 Å)", "F1": "1 I at 1.89 Å", "F2": "1 I at 2.00 Å"}, "lowest_mixture_of_other_formulas": [{"formula": "IF5", "space_group": "C2/c", "share_of_atoms": 0.9, "formation_energy_eV_per_atom": -1.729, "structure_is_from": "the Materials Project"}, {"formula": "I2", "share_of_atoms": 0.1}], "energy_above_that_mixture_meV_per_atom": 101}, "structure": {"cell": {"a": 8.586, "b": 6.608, "c": 4.612}, "sites": [["I", "4c", 0.1876, 0.25, -0.0073], ["F", "4c", 0.0662, 0.25, 0.3335], ["F", "8d", 0.1672, 0.548, 0.0617]], "relaxed_in": "r²SCAN+rVV10", "before_relaxation": {"source": "a calculated one from the Materials Project", "space_group": "Pnma", "cell": {"a": 9.124, "b": 6.755, "c": 4.729}, "sites": [["I", "4c", 0.1876, 0.25, 0.0232], ["F", "4c", 0.0658, 0.25, 0.3515], ["F", "8d", 0.1688, 0.544, 0.086]]}}, "notes_on_the_results": {"notes": ["The strongest bonds, judged by their lengths, form separate IF₃ groups, and the shortest contact between those is F–F at 2.67 Å.", "Another structure of this formula, one built by analogy with a form of BrF₃, in space group Cmcm, lies 6 meV per atom above the crystal.", "No moments survive from a start with parallel spins.", "The band gap is indirect, from a point near k = (0, 0, 0.42) to a point near k = (0.04, 0.43, 0.37). The least direct gap lies at the zone-boundary point k = (0, 0.5, 0.5). Here k is in the reciprocal axes of the conventional cell."]}, "run_times": {"relaxation_and_ground_state": ["r²SCAN+rVV10 single point, 2 runs (16 atoms): 11 s (24 k-points) and 18 s (36 k-points, spin-polarised) on 4 vCPUs (Intel Xeon).", "r²SCAN+rVV10 relaxation, 2 runs (16 atoms): 5 s (144 k-points, 2 steps) and 6 s (36 k-points, 8 steps) on 16 vCPUs (AMD EPYC).", "r²SCAN+rVV10 single point with band energies (16 atoms, 36 k-points, bands at 69 k-points): 5 s on 16 vCPUs (AMD EPYC).", "r²SCAN+rVV10 single point with band energies, 3 runs (16 atoms, 36 k-points): from 11 s (bands at 5 k-points) to 17 s (bands at 6 k-points) on 4 vCPUs (Intel Xeon), summing to 45 s.", "r²SCAN+rVV10+SOC single point with band energies (16 atoms, 24 k-points, bands at 16 k-points): 13 s on 16 vCPUs (Intel Xeon).", "Together these used 13 vCPU-minutes."]}}